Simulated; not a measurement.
{"formula": "Ti4V2C3S3", "space_group": "C2/c", "property": "band gap", "method": {"name": "HSE06, without phonons or spin–orbit coupling", "program": "dft", "known_error": "In our tests HSE06 left no gap in two magnets that are measured to have one of about 1 eV or more."}, "notes": ["The calculation keeps the crystal's symmetry, so it could miss a gap that needs orbitals or charges to order, or atoms to pair."], "caution": "Some of these results are doubtful; see the notes after them.", "values": {"band_gap_eV": 0.0, "sizes_of_the_largest_moments_within_atomic_spheres_μB": {"V": 1.15}}, "structure": {"cell": {"a": 9.538, "b": 5.508, "c": 11.462, "beta": 106.05}, "sites": [["Ti", "8f", 0.1165, 0.0828, 0.0999], ["Ti", "8f", 0.2164, 0.0831, 0.4], ["V", "8f", 0.0534, 0.4161, 0.9092], ["C", "4c", 0.25, 0.25, 0], ["C", "8f", 0.083, 0.2508, 0.5], ["S", "4e", 0, 0.9072, 0.25], ["S", "8f", 0.1621, 0.4212, 0.2499]], "relaxed_in": "r²SCAN", "starting_structure": "a calculated one from the Open Quantum Materials Database"}, "ground_state": {"method": "r²SCAN", "program": "dft", "energy_above_hull_meV_per_atom": 36, "band_gap_eV": 0.0, "magnetic_order": "antiferromagnetic", "kind_of_order_is_decided_in_this_method": false}, "notes_on_the_results": {"notes": ["The moments change markedly in HSE06: one on V is 1.15 μB, against 0.34 μB in r²SCAN.", "The remaining notes are on the crystal's structure and ground state.", "The magnetic order is undecided, since the lowest states are too close to rank with confidence. Only some starts reach its moments, and DFT often gives such a metal moments that the real one lacks, so this one's may not be real."]}, "run_times": {"this_property": ["HSE06 single point with band energies, 2 runs (24 atoms, 50 k-points, bands at 14 k-points, spin-polarised): 3.9 to 4.3 min each on 16 vCPUs (AMD EPYC).", "PBEsol+U single point, 8 runs (24 atoms, 15 k-points, spin-polarised): 17 to 52 s each on 4 vCPUs (AMD EPYC), summing to 4.1 min.", "PBEsol+U search for the lowest filling of the orbitals (24 atoms, 15 k-points, spin-polarised, light settings): 7.0 min on 4 vCPUs (AMD EPYC).", "Together these used 2.9 vCPU-hours."]}}